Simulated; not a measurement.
{"property": "how strain changes a point defect's energies", "host": "fcc Ag", "formula": "Ag", "defect": "Sc on a site of Ag", "symbol": "Sc_Ag", "method": "Plane-wave PAW DFT, in a supercell of 108 sites with 6×6×6 k-points, Methfessel–Paxton smearing of 0.2 eV and the defect's own symmetry, at 0 K and without vibrations, dispersion or spin–orbit coupling. It started on that site and was rattled and relaxed, and no other site was searched. PBEsol relaxed the atoms to 0.005 eV/Å without strain, and to 0.01 at each strain of the series. r²SCAN and RPBE each moved the atoms again, without strain. Each method has its own lattice and elastic constants, and its cutoff's middle is 390 eV in PBEsol, 450 eV in r²SCAN and 390 eV in RPBE. Each relaxed cell was searched for lower electronic states of that symmetry. A strained one starts from the unstrained structure and magnetic order, so another form may come lower under strain. Dipoles come from the stress less the perfect supercell's, averaged over the defect's own symmetry.", "known_error": "On about 4×4×4 k-points the main method (PBEsol, or RPBE in Fe, Co and Ni) missed 63 measured volumes of solutes and vacancies in elemental metals by just over 25% of their mean size on average, with every clear sign right, which narrowly fails a mark that was set beforehand. It was worst in iron and for both vacancies that were checked, whose contractions came out about twice the measured ones. No compound was checked. The series' departures from straight lines depend on the k-mesh, and are unsure.", "definitions": "Strain and stress are positive in tension. The conventional cell's a lies along x and its b in the plane of x and y, and tensors are listed as xx, yy, zz, yz, xz and xy. The elastic dipole is minus the formation energy's slope in the strain, with the atoms' chemical potentials fixed. The relaxation volume is that energy's slope in the pressure, where 1 Å³ is 6.24 meV/GPa. It's the crystal's change of volume at a fixed number of sites. An atom's listed neighbours are only its nearest, and may leave out bonds that are over about a tenth longer. Under biaxial strain the crystal is a film on the named plane with a free face, and under uniaxial stress a bar along the named direction with free sides, both by linear elasticity.", "notes": ["In this host even 6×6×6 k-points leave a solute's relaxation volume somewhat uncertain. "], "host_crystal": {"space_group": "Fm-3m", "a_b_c_Å": {"PBEsol": [4.054, 4.054, 4.054], "r²SCAN": [4.105, 4.105, 4.105], "RPBE": [4.211, 4.211, 4.211]}, "volume_per_atom_Å3": {"PBEsol": 16.65, "r²SCAN": 17.29, "RPBE": 18.67}, "bulk_modulus_GPa": {"PBEsol": 119, "r²SCAN": 103, "RPBE": 74}, "elastic_constants_in_PBEsol_GPa": {"C11": 144, "C12": 106, "C44": 53}}, "structure_in_PBEsol": {"point_group_within_0.04_Å": "m-3m", "in_words": "One Sc has 12 Ag at 2.88 Å, and lies on a site of Ag, which in the perfect crystal has 12 neighbours at a mean 2.87 Å.", "nearest_atoms_Å": ["Sc 0.00 0.00 0.00", "Ag 0.00 -2.04 2.04", "Ag -2.04 2.04 0.00", "Ag -2.04 0.00 2.04", "Ag 0.00 2.04 2.04", "Ag 2.04 -2.04 0.00", "Ag -2.04 0.00 -2.04", "Ag 0.00 2.04 -2.04", "Ag 2.04 2.04 0.00", "Ag 2.04 0.00 -2.04", "Ag -2.04 -2.04 0.00", "Ag 2.04 0.00 2.04", "Ag 0.00 -2.04 -2.04"]}, "Bader_charges_and_volumes_in_PBEsol": "Sc +1.51 e and 11.1 Å³", "elastic_dipole_eV": {"PBEsol": [2.7, 2.7, 2.7, 0.0, 0.0, 0.0], "r²SCAN": [2.1, 2.1, 2.1, 0.0, 0.0, 0.0], "RPBE": [1.3, 1.3, 1.3, 0.0, 0.0, 0.0]}, "relaxation_volume_Å3": {"PBEsol": 3.7, "r²SCAN": 3.3, "RPBE": 2.8}, "slopes_of_the_formation_energy": {"meV_per_%_of_biaxial_strain": {"(1 1 1)": {"PBEsol": -30, "r²SCAN": -23, "RPBE": -15}}, "meV_per_%_of_strain_under_uniaxial_stress": {"[1 0 0]": {"PBEsol": -4, "r²SCAN": -3, "RPBE": -2}}}, "agreement_of_the_methods": "Each of the defect's volumes and slopes has 3 methods. Of the 2 that aren't close to zero, they agree on every sign, and their range is a median 38% of the largest size.", "series_in_PBEsol": {"hydrostatic_pressure": {"volume_change_%": [-1.5, 0.0, 1.5], "pressure_GPa": [1.87, 0.0, -1.7], "defect": {"change_in_formation_energy_meV": [42, 0, -40], "mean_distance_from_Sc_to_its_12_nearest_Ag_Å": [2.87, 2.884, 2.899]}}, "biaxial_strain_on_(1 1 1)": {"strain_%": [-2.0, -1.0, 0.0, 1.0, 2.0], "stress_GPa": [-4.72, -2.18, 0.0, 1.84, 3.35], "volume_change_per_unit_strain": 1.12, "defect": {"change_in_formation_energy_meV": [67, 34, 0, -25, -45], "mean_distance_from_Sc_to_its_12_nearest_Ag_Å": [2.863, 2.874, 2.884, 2.895, 2.906]}}, "uniaxial_stress_along_[1 0 0]": {"strain_%": [-1.0, 0.0, 1.0], "stress_GPa": [-0.51, 0.0, 0.56], "volume_change_per_unit_strain": 0.15, "defect": {"change_in_formation_energy_meV": [5, 0, -5], "mean_distance_from_Sc_to_its_12_nearest_Ag_Å": [2.883, 2.884, 2.886]}}}, "run_times": ["PBEsol relaxation, in the DFT code (108 atoms): 102 s on 16 vCPUs (AMD EPYC).", "PBEsol relaxation and search for lower states of the perfect supercell, in the DFT code (108 atoms): 148 s on 16 vCPUs (AMD EPYC).", "PBEsol relaxation and search for lower states, in the DFT code (108 atoms): 420 s on 16 vCPUs (AMD EPYC).", "PBEsol relaxations and searches for lower states under strain of the perfect supercell, in the DFT code, 2 runs (108 atoms): 435 to 941 s each on 16 vCPUs (AMD EPYC).", "PBEsol relaxations and searches for lower states under strain, in the DFT code, 2 runs (108 atoms): 989 to 1,317 s each on 16 vCPUs (Intel Xeon).", "PBEsol relaxations and searches for lower states under strain of the perfect supercell, in the DFT code, in which at least one calculation stopped for want of memory (108 atoms): 2,046 s on 16 vCPUs (AMD EPYC).", "PBEsol relaxations and searches for lower states under strain of the perfect supercell, in the DFT code (108 atoms): 1,536 s on 32 vCPUs (Intel Xeon).", "PBEsol relaxations and searches for lower states under strain, in the DFT code, in which at least one calculation stopped for want of memory (108 atoms): 1,155 s on 16 vCPUs (Intel Xeon).", "PBEsol relaxations and searches for lower states under strain, in the DFT code (108 atoms): 1,207 s on 32 vCPUs (AMD EPYC).", "r²SCAN relaxation and search for lower states of the perfect supercell, in the DFT code (108 atoms): 431 s on 16 vCPUs (AMD EPYC).", "r²SCAN relaxation and search for lower states, in the DFT code (108 atoms): 675 s on 16 vCPUs (Intel Xeon).", "RPBE relaxation and search for lower states of the perfect supercell, in the DFT code (108 atoms): 187 s on 16 vCPUs (AMD EPYC).", "RPBE relaxation and search for lower states, in the DFT code (108 atoms): 283 s on 16 vCPUs (Intel Xeon)."]}